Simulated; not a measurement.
{"capacitor": "A film of polar (Pca2₁) Hf₀.₅Zr₀.₅O₂ (001), 8 cation planes thick, at the polar bulk's lattice, between Ni(001) electrodes", "model": "It's a periodic stack at 0 K, which starts as one domain with abrupt, coherent interfaces, though the search may move their outermost anions. One slab of the electrode joins the film's top to the next image's bottom, which shorts the capacitor. The cell's area is 52.8 Å², each plane has 4 of the film's cations, and the electrodes are strained onto it. The alloy is one ordered arrangement, with the same composition in every layer, so its gap can differ from a random alloy's. Unless a change is named, the film starts stoichiometric, with each face ending in half of a plane of O, one for each outermost cation. Polarisation is counted from the cubic fluorite's, with every O kept between its two planes of cations.", "method": "Plane-wave PAW DFT in VASP 6.6.1 at 520 eV, with 4 irreducible k-points, Gaussian smearing of 0.15 eV and collinear spin. For each face the learned potential PET-MAD proposed structures, from a basin-hopping search of the registry and the outermost atoms' places, at one orientation of the electrode. Where it found several low ones, they were ranked by three DFT steps each, in a film of 6 cation planes whose middle was held as in the bulk. The whole stack's atoms and its third cell vector were then relaxed in r²SCAN+rVV10, with PET-MAD proposing the steps. Every other method is a single point on that structure. A barrier is the distance from the Fermi level to the film's band edge, extrapolated to its outermost cations along the straight line of the electrostatic potential at its middle's atoms, whose slope is the field. In a polar (001) fluorite that line is fitted with a tail from each face, which falls to 31% a plane, so its field is the one that the middle would have without the faces' distortions. r²SCAN+rVV10's edges are those of a crystal that repeats the film's middle, on a Γ-centred mesh and without spin–orbit coupling. Each other method's edges are those, moved by its difference from r²SCAN+rVV10 in the bulk. r²SCAN+rVV10, PBEsol, LDA and RPBE, whose gaps are too small, are each self-consistent in the whole stack. The values with HSE06's edges keep r²SCAN+rVV10's potential and Fermi level in the stack. The polarisation is the Berry phase of the crystal that repeats the middle, and the displacement field adds the electrons' response to the film's field, by PBEsol's optical permittivity. A layer's offset is null where it lacks a fifth or more of the bulk's anions. A contact is a pair within 1.2 times the sum of its covalent radii, and isn't a bond where anions lie between two metals.", "known_errors": "These ideal interfaces miss our marks against measured ones, which are rough, oxidised and full of defects. Our 52 barriers with HSE06's edges are a mean of 0.6 eV (28%) off, counting three that we couldn't calculate as wholly wrong, and their changes between electrodes 0.47 eV (94%), with 71% of signs right. In GaN the Fermi level always came out too near the valence band, by up to 1.2 eV. In our own tests, HSE06 in the whole stack differed from its edges alone by a mean of 0.15 eV, and by up to 0.7 (25%). An electrode twice as thick moved two stacks' barriers by up to 0.07 eV (3%), and Quantum ESPRESSO matched VASP's PBEsol barriers to a mean of 0.01 eV (under 1%). The barriers' changes on switching also miss our mark. Eight are a mean of 0.7 eV (130%) from measured ones, which is worse than guessing no change. SrRuO₃'s screening length on BaTiO₃ is 2.1 and 3.4 times two measured ones. An electrode twice as thick moved two stacks' changes by 0.05 eV (14 and 10%). Faces of nearly the same energy can have very different barriers, and the search can miss a lower one. Between HfO₂, Hf₀.₅Zr₀.₅O₂ and ZrO₂ on one electrode, beyond the usual shift between those films, 30% of the barriers differed by over 0.25 eV (14% of their mean), and the worst by 2.5 eV, which can reverse the change on switching. So such a difference may come from the face that was found, and not from the film or electrode.", "numerical_checks": "The relaxation took 6 DFT points, and left a largest force of 0.025 eV/Å. With the faces' tails fitted, r²SCAN+rVV10's voltage across the film, as the top's barrier less the bottom's, is 0.44 V, where a plain line gives 0.17. A finer k-mesh moves PBEsol's barriers by up to 0.003 eV (0.1% of its gap), and the voltage across the film from 0.441 to 0.438 V (by 1%).", "the_film's_bulk": {"lattice": "stress-free", "atoms_in_its_cell": 12, "that_cell's_r²SCAN+rVV10_edges_A": [5.245, 5.035, 5.057], "angles_deg": [90.0, 90.0, 90.0], "gaps_eV": {"r²SCAN+rVV10": 4.59, "PBEsol": 4.03, "LDA": 3.97, "RPBE": 4.14, "TASK": 5.33, "HSE06": 5.75}, "the_polar_phase's_r²SCAN+rVV10_polarisation_across_the_film_uC_per_cm2": 54.7, "its_PBEsol_optical_permittivity": 5.22}, "the_electrodes": {"crystal": "fcc Ni", "face": "Ni(001)", "r²SCAN+rVV10_bulk_a_b_c_A": [3.469, 3.469, 3.469], "principal_strains_to_fit_the_film_percent": [0.8, -3.2], "atomic_planes": 6, "atoms_in_its_first_plane": {"Ni": 9}}, "on_switching": {"about": "The downward state is the upward one inverted. Each polarity has its own lowest interfaces, so these include any change in their bonding or registry, which a real electrode may not follow. The effective screening length is ε₀ times the barrier's change over the displacement field's, and is negative where that bonding outweighs the imperfect screening.", "either_electrode": {"electron_barrier_with_the_polarisation_pointing_away_less_towards_it_eV": {"r²SCAN+rVV10": -0.44, "PBEsol": -0.44, "LDA": -0.43, "RPBE": -0.45, "the_methods_agree_in_sign": "yes", "PBEsol_on_a_finer_k-mesh": -0.44}, "r²SCAN+rVV10_effective_screening_length_A": -0.033}}, "polarised_upwards": {"outcome": "It stays polar, with 108% of the bulk's polarisation across its middle.", "between_the_outermost_cation_planes_A": 17.53, "barriers_at_the_bottom_and_top_eV": {"HSE06's edges on r²SCAN+rVV10's line-up": {"for_electrons": [2.37, 2.81], "for_holes": [3.4, 2.95]}, "r²SCAN+rVV10": {"for_electrons": [1.94, 2.39], "for_holes": [2.66, 2.22]}, "PBEsol": {"for_electrons": [1.72, 2.16], "for_holes": [2.32, 1.88]}, "LDA": {"for_electrons": [1.69, 2.12], "for_holes": [2.3, 1.87]}, "RPBE": {"for_electrons": [1.77, 2.22], "for_holes": [2.39, 1.94]}, "PBEsol_on_a_finer_k-mesh": {"for_electrons": [1.72, 2.16], "for_holes": [2.32, 1.88]}}, "upward_field_in_the_film_MV_per_cm": {"r²SCAN+rVV10": 2.5, "PBEsol": 2.5, "LDA": 2.5, "RPBE": 2.6}, "r²SCAN+rVV10_in_the_middle": {"upward_polarisation_of_its_structure_at_no_field_uC_per_cm2": 58.9, "upward_displacement_field_uC_per_cm2": 60.1, "strain_across_the_film_percent": -0.3}, "r²SCAN+rVV10_cation_planes_from_the_bottom": {"height_A": [0.0, 2.51, 5.04, 7.57, 10.09, 12.61, 15.11, 17.53], "cations'_offset_above_their_layer's_anions_A": [null, 0.3, 0.31, 0.31, 0.31, 0.32, 0.34, null], "that_offset_in_the_bulk_A": [0.29, 0.29, 0.29, 0.29, 0.29, 0.29, 0.29, 0.29], "states_at_the_Fermi_level_per_eV_and_cation": [0.037, 0.0021, 0.00013, 1.3e-05, 2.8e-05, 0.00037, 0.0042, 0.07], "cations'_mean_Bader_charge_e": [2.58, 2.67, 2.67, 2.67, 2.67, 2.67, 2.67, 2.42]}, "r²SCAN+rVV10_interfaces": {"bottom": {"outermost_cations_to_the_electrode's_first_plane_A": 2.76, "that_plane's_buckling_A": 0.36, "outermost_non-metals'_heights_beyond_those_cations_A": {"O": [1.24, 1.25, 1.25, 1.27]}, "contacts_from_the_film_to_the_electrode": [{"pair": "O–Ni", "per_nm2": 15.1, "shortest_and_mean_A": [1.87, 1.96]}, {"pair": "Hf–Ni", "per_nm2": 9.5, "shortest_and_mean_A": [2.75, 3.15]}, {"pair": "Zr–Ni", "per_nm2": 13.3, "shortest_and_mean_A": [2.87, 3.28]}], "Bader_charge_of_the_electrode's_nearer_half_e_per_nm2": 2.21, "outermost_non-metals'_mean_Bader_charges_e": {"O": -1.22}, "mean_moment_in_the_electrode's_first_plane_muB": 0.79, "search": "PET-MAD relaxed 192 structures, and DFT tried 4. In J/m² over the chosen one they had 0.07, 0.00, 0.04, 0.04 in r²SCAN+rVV10, roughly, and -0.00, 0.00, 0.02, 0.04 on PET-MAD."}, "top": {"outermost_cations_to_the_electrode's_first_plane_A": 2.28, "that_plane's_buckling_A": 0.48, "outermost_non-metals'_heights_beyond_those_cations_A": {"O": [0.15, 0.27, 0.33, 0.57]}, "contacts_from_the_film_to_the_electrode": [{"pair": "O–Ni", "per_nm2": 9.5, "shortest_and_mean_A": [1.97, 2.02]}, {"pair": "Hf–Ni", "per_nm2": 13.3, "shortest_and_mean_A": [2.55, 2.86]}, {"pair": "Zr–Ni", "per_nm2": 20.8, "shortest_and_mean_A": [2.56, 3.13]}], "Bader_charge_of_the_electrode's_nearer_half_e_per_nm2": -1.23, "outermost_non-metals'_mean_Bader_charges_e": {"O": -1.26}, "mean_moment_in_the_electrode's_first_plane_muB": 0.63, "search": "PET-MAD relaxed 192 structures, and DFT tried 4. In J/m² over the chosen one they had 0.00, 0.01, 0.01, 0.33 in r²SCAN+rVV10, roughly, and 0.00, 0.01, 0.02, 0.23 on PET-MAD."}}, "r²SCAN+rVV10_structure": {"formula": "O64Zr16Hf16Ni54", "cell_A": [[5.247, 5.035, 0.0], [-5.244, 5.035, 0.0], [-1.252, 3.329, 31.405]], "only_these_atoms_are_printed": "those from 0.7 Å inside the outermost cations' planes to 3.7 Å outside", "atoms_x_y_z_A": "Ni -0.24 1.24 -2.89; Ni 1.53 6.28 -2.84; Ni -2.00 6.28 -2.83; Ni -1.97 2.82 -2.79; Ni 3.25 4.70 -2.77; Ni 1.49 2.82 -2.77; Ni -3.73 4.70 -2.74; Ni -0.24 4.64 -2.68; Ni -0.24 7.87 -2.54; O 1.08 3.90 -1.27; O -1.51 3.84 -1.25; O 3.76 3.76 -1.25; O 1.03 8.72 -1.24; Zr -2.75 2.66 -0.03; Zr 2.45 2.67 -0.03; Hf -0.15 9.92 0.00; Hf -0.15 4.89 0.05; O 3.36 5.95 0.61; O -1.89 5.98 0.63; O 0.71 1.60 0.64; O 0.75 6.62 0.67; Hf 0.17 2.59 17.46; Zr -2.52 5.10 17.55; Hf 0.20 7.52 17.55; Zr 2.85 4.96 17.55; O -3.09 7.06 17.68; O -0.46 0.73 17.80; O 2.07 6.79 17.85; O -0.59 5.71 18.10; Ni 1.95 2.74 19.56; Ni 0.32 4.54 19.60; Ni 0.10 1.00 19.70; Ni 2.00 6.37 19.78; Ni -1.40 6.32 19.85; Ni -1.46 2.93 19.88; Ni -3.21 4.56 19.96; Ni 3.64 4.45 19.96; Ni 0.26 8.06 20.04"}}, "run_times": ["r²SCAN+rVV10 relaxation of the film's bulk crystal in VASP (12 atoms): 974 s on 32 vCPUs (AMD EPYC).", "r²SCAN+rVV10, PBEsol, LDA, RPBE, TASK band edges of the film's bulk crystal in VASP (12 atoms): 110 s on 32 vCPUs (AMD EPYC).", "HSE06 band edges of the film's bulk crystal in VASP (12 atoms): 2,856 s on 32 vCPUs (AMD EPYC).", "r²SCAN+rVV10 Berry phases and PBEsol optical permittivity of the film's bulk crystal in VASP (12 atoms): 1,084 s on 32 vCPUs (AMD EPYC).", "r²SCAN+rVV10 relaxation of an electrode's bulk crystal in VASP (4 atoms): 412 s on 16 vCPUs (AMD EPYC).", "search for an interface's structure with the learned potential PET-MAD, 2 runs (102 atoms): 601 to 610 s each on 32 vCPUs (AMD EPYC).", "first relaxation of a capacitor with the learned potential PET-MAD, 8 runs (126 to 150 atoms): 13 to 20 s each on 8 vCPUs (AMD EPYC, Intel Xeon).", "r²SCAN+rVV10 relaxation of a capacitor in VASP, with steps from PET-MAD, 8 runs (126 to 150 atoms): 5,775 to 17,736 s each on 32 vCPUs (AMD EPYC, Intel Xeon).", "r²SCAN+rVV10 single point of a capacitor in VASP, with Bader charges by critic2 (150 atoms): 5,646 s on 32 vCPUs (AMD EPYC).", "PBEsol, LDA, RPBE single points of a capacitor in VASP (150 atoms): 8,186 s on 32 vCPUs (AMD EPYC).", "PBEsol single point of a capacitor in VASP (150 atoms): 6,606 s on 32 vCPUs (AMD EPYC).", "single points of a capacitor in VASP, with no result: 6,693 s on 32 vCPUs (AMD EPYC).", "r²SCAN+rVV10 band edges and Berry phase of a crystal that repeats the film's middle in VASP (12 atoms): 114 s on 32 vCPUs (AMD EPYC)."]}